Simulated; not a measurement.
{"formula": "CuVF6", "space_group": "I4/mmm", "property": "lattice thermal conductivity", "of": {"temperature_K": 300}, "method": {"name": "harmonic phonons by finite displacements in r²SCAN", "program": "Our DFT code for the forces and phonopy 4.13 for the interpolation, with our own scripts for the force constants and sums", "known_error": "In our tests of r²SCAN, 11 of 136 crystals with a measured structure had an imaginary mode, and in 7 crystals whose lowest mode was at 20i to 73i cm⁻¹, VASP's lay within 9 cm⁻¹ of it."}, "notes": ["The remaining notes are on the crystal's structure and ground state.", "r²SCAN can choose the wrong magnetic order, or give one to a crystal that really has none."], "caution": "Some of these results are doubtful; see the notes after them.", "structure": {"cell": {"a": 5.342, "c": 8.092}, "sites": [["Cu", "2a", 0, 0, 0], ["V", "2b", 0, 0, 0.5], ["F", "4e", 0, 0, 0.2805], ["F", "8h", 0.2509, 0.2509, 0]], "relaxed_in": "r²SCAN", "starting_structure": "a calculated one from the Open Quantum Materials Database"}, "values": {"conductivity_W_per_m_K": null}, "ground_state": {"method": "r²SCAN", "program": "our DFT code", "energy_above_hull_meV_per_atom": 33, "magnetic_order": "antiferromagnetic"}, "notes_on_the_results": {"notes": ["No conductivity was calculated, since the Boltzmann equation needs every phonon to be real.", "With so small a gap the electrons are smeared by 0.15 eV, as a metal's are, which can put some of them across it.", "There are imaginary modes at 3 of the 4 wavevectors that were calculated. The lowest calculated mode is 77i cm⁻¹ at Γ. It has 100% of its kinetic energy on F, and moves the atoms mostly perpendicular to c. F moves furthest. So the crystal would distort at 0 K, unless zero-point motion prevents it. Heat can make such a structure stable, which harmonic phonons can't show.", "The remaining notes are on the crystal's structure and ground state.", "The crystal's relaxation began in space group Fm-3m with 8 atoms in the primitive cell, and didn't keep that symmetry.", "The crystal lies 33 meV per atom above another structure of this formula, one from OQMD in space group P-1.", "Without a U, the gap in r²SCAN of a compound with moments on an open d shell can be several times too narrow."]}, "run_times": {"this_property": ["Our DFT code, r²SCAN single point, 25 runs (spin-polarised): from 27 s (16 atoms, 500 k-points) to 5.0 min (32 atoms, 250 k-points) on 16 vCPUs, summing to 47 min.", "phonopy, phonon spectrum and thermal properties from given force constants (8 atoms): 1 s on 4 vCPUs (Intel Xeon).", "phonopy, phonon density of states from given force constants (8 atoms): 1 s on 4 vCPUs (Intel Xeon).", "Together these used 13 vCPU-hours."]}}